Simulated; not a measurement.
{"formula": "MnCl2", "space_group": "R-3m", "property": "electronic permittivity and Born charges", "method": {"name": "HSE06 perturbation theory, with the ions held, on the structure from r²SCAN+U+rVV10 (U = 1.7 eV on Mn), in its magnetic order", "program": "dft", "known_error": "In our tests of HSE06 on 15 magnetic insulators, beside four in which it gave no value or didn't finish, the electronic permittivity was typically 6% from the measured one, and no crystal's mean error was much over 10%, except in two compounds of Eu, whose values were 20 and 51% too high, but no tested crystal was made of layers or chains."}, "notes": ["The indices and the reflectance, at normal incidence, hold well below the gap and above the vibrations, and the polarisability is by Clausius and Mossotti's relation. A single permittivity is a mean over directions, and the single index and the reflectance follow from the mean electronic permittivity. The principal indices are listed lowest first, and the birefringence is their spread.", "Tensors have x along a and y in the plane of a and b, and a Born tensor is that of the atom at its site's listed position, with a row for each direction of the field.", "The structure's stability wasn't tested in HSE06.", "The remaining notes are on the crystal's structure and ground state.", "In our tests on five chlorides and bromides, the gap in r²SCAN with a U was up to 1.5 eV too narrow.", "r²SCAN+U+rVV10 can choose the wrong magnetic order, or give one to a crystal that really has none."], "caution": "Some of these results are doubtful; see the notes after them.", "values": {"electronic_permittivity": 3.15, "refractive_index": 1.77, "principal_refractive_indices": [1.68, 1.82, 1.82], "birefringence": 0.139, "reflectance_below_the_gap": 0.078, "electronic_polarisability_Å3_per_formula_unit": 6.83, "electronic_permittivity_tensor": [[3.31, 0, 0], [0, 3.31, 0], [0, 0, 2.82]], "born_charges_e": [{"site": "Mn", "mean": 2.22, "tensor": [[2.57, 0, 0], [0, 2.57, 0], [0, 0, 1.53]]}, {"site": "Cl", "mean": -1.11, "tensor": [[-1.28, 0, 0], [0, -1.28, 0], [0, 0, -0.76]]}]}, "measured": ["Measured: refractive index 1.622 (scacchite, at 589 nm, along c).", "Measured: refractive index 1.708 (scacchite, at 589 nm, in the basal plane)."], "structure": {"cell": {"a": 3.692, "c": 17.423}, "sites": [["Mn", "3a", 0, 0, 0], ["Cl", "6c", 0, 0, 0.2536]], "relaxed_in": "r²SCAN+U+rVV10 (U = 1.7 eV on Mn)", "starting_structure": "a calculated one from the Materials Project"}, "ground_state": {"method": "r²SCAN+U+rVV10", "program": "dft", "energy_above_hull_meV_per_atom": 0, "magnetic_order": "antiferromagnetic"}, "notes_on_the_results": {"notes": ["Those differ slightly, which adds to the error of any difference between the runs, and can by itself fail a check.", "The field's k-mesh was a little too coarse. So HSE06's response is corrected by half of the change that PBEsol+U shows from that mesh to a converged one, since HSE06's electronic permittivity changed by about that share in our tests. Uncorrected, the mean electronic permittivity is 3.12."]}, "run_times": {"this_property": ["HSE06 single point (6 atoms, 16 k-points, spin-polarised): 7 s on 16 vCPUs (AMD EPYC).", "HSE06 DFPT permittivity and Born charges with their ground state (6 atoms, 16 k-points, spin-polarised): 7.8 min on 16 vCPUs (AMD EPYC).", "PBEsol+U single point, 2 runs (6 atoms, spin-polarised): 5 s (100 k-points) and 9 s (338 k-points) on 4 vCPUs (AMD EPYC).", "PBEsol+U single point with band energies, 2 runs (6 atoms, 338 k-points, spin-polarised): 9 s (bands at 15 k-points) and 13 s (bands at 60 k-points) on 4 vCPUs (AMD EPYC).", "PBEsol+U DFPT permittivity and Born charges with their ground state (6 atoms, 16 k-points, spin-polarised): 18 s on 4 vCPUs (AMD EPYC).", "PBEsol+U DFPT permittivity and Born charges with their ground state (6 atoms, 100 k-points, further k-points of its own for the field's response, spin-polarised): 18 s on 4 vCPUs (AMD EPYC).", "Together these used 2.2 vCPU-hours."]}}